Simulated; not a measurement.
{"material": "ZrO2 with Ge on 6.25% of the cation sites, as a (111) film at -1% biaxial strain", "wanted": "its permittivity, stiffness and piezoelectric constants", "series": ["Fluorite oxides with 2 Ge on cation sites, in a cell of 32 formula units, as a (111) film at -1% strain: the host changes", "ZrO2 with 2 X on cation sites, in a cell of 32 formula units, as a (111) film at -1% strain: the element X changes", "ZrO2 with 2 Ge on cation sites, in a cell of 32 formula units, as a (111) film: the strain changes"], "method": "Plane-wave PAW DFT in our DFT code, at 0 K, in a neutral periodic cell of 32 formula units, Zr30Ge2O64, with a smooth cutoff centred at 570 eV (510 in HSE06). Structures were searched with the learned potential PET-MAD, and relaxed on the forces of r²SCAN+rVV10. The cations are in one fixed quasi-random arrangement. The search for the tetragonal phase leans against forms in which Hf and Zr lose their eighth bond, so such a form can lie lower. The film is a bulk cell with no surfaces, whose plane is held at this strain from the same composition's stress-free polar phase (positive is tensile). It can stretch and shear out of that plane. The other phases are clamped to that plane, each in the lowest of the orientations that fit it best. One that wasn't found may last in an orientation that fits less well. Values in r²SCAN, PBEsol and LDA are each relaxed again in that functional, on its own lattice. Gaps are between the last filled and the first empty level on four k-points that include Γ, after a search for lower electronic states, and HSE06's are on the r²SCAN+rVV10 structures. Optical permittivities and Born charges are by perturbation theory, on k-points that our DFT code refines. The ions' harmonic response, the stiffness and the Berry phases are by finite differences on the k-point (¼, ¼, ¼).", "definitions": "Permittivities are relative and at fixed strain, stiffnesses are at fixed field, and piezoelectric constants are the proper ones. All are those of one domain, with no part from moving walls, hopping defects or a change of phase. Axes 1, 2 and 3 are x, y and z, which lie along or near each cell's a, b and c. In the polar phase a is the long axis, and c points along the polarisation as counted from the fluorite structure. The tetragonal phase has a cell like the fluorite's, and its fourfold axis is that of its largest shift, which is usually a. d33f is along the normal of the film, with the plane across it clamped. A mean is a third of the trace. Stiffnesses are the slopes of the stress in the strained state, and C13 is that of σ3. The effective polar frequency is that at which one vibration with all the Born charges' strength would give the ions' part of the permittivity. The shifts are means along axis 3, for a field or a strain along it, and linearity is tested only there. Coordinations are Hoppe's effective ones.", "known_errors": ["Mean errors of r²SCAN+rVV10 against measurements at room temperature, with marks that were set beforehand: monoclinic and polar fluorites' static permittivity, 17% on 4 values (mark 25%); bulk yttria-stabilised zirconia's static permittivity, 21% on 4 values (mark 20%) and 44% on 1 change with doping, which misses; doped tetragonal and cubic films' static permittivity, 41% on 6 values (mark 25%), which misses; yttria-stabilised zirconia's optical permittivity, 9% on 1 value (mark 10%).", "For HfO2 and its alloys alone, the sizes were off by these amounts: static permittivity −31 to +145% (8 values).", "For ZrO2 and its alloys alone, the sizes were off by these amounts: static permittivity −11 to +27% (6 values); optical permittivity +9% (1 value).", "Laboratories differ by up to about half on these permittivities. Stiffnesses, piezoelectric constants, strained films and uncompensated vacancies weren't checked against measurements.", "Against denser k-meshes, in one or two doped cells, the semilocal permittivities, stiffnesses and e33 moved by 0.2% at most, and the shears' e by under 2%, but the one k-point splits tetragonal HfO2's two equal principal values by up to 6%.", "In 16 polar cells VASP, along our DFT code's patterns of shifts, differed on average by 2.9% in the ions' part of ε33, 3.7% in e33 and 0.6% in C33.", "In 3 doped hafnias, the standard deviation between two or three quasi-random arrangements was 0 to 2% in the monoclinic phase's mean static permittivity, 1 to 5% in the polar one's, 18 to 39% in the tetragonal one's and 7 to 43% in e33.", "In 5 doped zirconias, the standard deviation between two or three quasi-random arrangements was 0 to 1% in the monoclinic phase's mean static permittivity, 1 to 10% in the polar one's, 2 to 7% in the tetragonal one's and 3 to 32% in e33."], "doubts": ["Some of these results are doubtful; see the notes after them."], "phases": {"polar orthorhombic (Pca2₁)": {"mean_static_permittivity": {"r²SCAN+rVV10": 26.3, "r²SCAN": 27.2, "PBEsol": 27.3, "LDA": 25.2}, "static_permittivity_normal_to_the_film": {"r²SCAN+rVV10": 28.2, "r²SCAN": 28.9, "PBEsol": 29.6, "LDA": 26.9}, "static_permittivity_11_22_33": {"r²SCAN+rVV10": [20.1, 27.7, 31.0], "r²SCAN": [20.4, 29.1, 32.1], "PBEsol": [21.4, 29.3, 31.3], "LDA": [20.3, 26.6, 28.8]}, "mean_optical_permittivity": {"r²SCAN+rVV10": 4.99, "r²SCAN": 4.97, "PBEsol": 5.46, "LDA": 5.45}, "e33_C_per_m2": {"r²SCAN+rVV10": -2.25, "r²SCAN": -2.01, "PBEsol": -2.14, "LDA": -2.38}, "e31_C_per_m2": {"r²SCAN+rVV10": -2.23, "r²SCAN": -2.29, "PBEsol": -2.18, "LDA": -1.7}, "e32_C_per_m2": {"r²SCAN+rVV10": -2.44, "r²SCAN": -2.26, "PBEsol": -2.34, "LDA": -2.27}, "e15_C_per_m2": {"r²SCAN+rVV10": -0.36, "r²SCAN": -0.39, "PBEsol": -0.37, "LDA": -0.25}, "e24_C_per_m2": {"r²SCAN+rVV10": 0.99, "r²SCAN": 1.01, "PBEsol": 1.0, "LDA": 1.0}, "d33f_pm_per_V": {"r²SCAN+rVV10": -6.39, "r²SCAN": -6.78, "PBEsol": -6.42, "LDA": -4.03}, "C11_C22_C33_GPa": {"r²SCAN+rVV10": [333, 374, 380], "r²SCAN": [310, 376, 383], "PBEsol": [324, 361, 366], "LDA": [371, 380, 375]}, "C23_C13_C12_GPa": {"r²SCAN+rVV10": [131, 107, 131], "r²SCAN": [134, 99, 125], "PBEsol": [129, 108, 129], "LDA": [135, 127, 153]}, "C44_C55_C66_GPa": {"r²SCAN+rVV10": [81, 68, 108], "r²SCAN": [79, 57, 100], "PBEsol": [76, 66, 105], "LDA": [81, 80, 118]}, "gap_eV": {"r²SCAN+rVV10": 4.31, "r²SCAN": 4.34, "PBEsol": 3.67, "LDA": 3.68, "HSE06": 5.44}, "lattice_constants_A": {"r²SCAN+rVV10": [5.283, 5.017, 5.047], "r²SCAN": [5.306, 5.028, 5.062], "PBEsol": [5.266, 5.007, 5.037], "LDA": [5.214, 4.971, 4.996]}, "what_explains_them_in_r²SCAN+rVV10": {"angles_deg": [89.4, 89.2, 89.3], "volume_per_cation_site_A3": 33.43, "density_g_per_cm3": 6.062, "by_element": {"Ge": {"coordination": 5.4, "bond_A": 1.905, "bader_charge_e": 2.52, "mean_born_charge_e": 4.46, "shift_against_O_pm_per_MV_per_cm": 0.65, "shift_against_O_pm_per_percent_of_strain": -0.46}, "Zr": {"coordination": 6.5, "bond_A": 2.129, "bader_charge_e": 2.69, "mean_born_charge_e": 5.36, "shift_against_O_pm_per_MV_per_cm": 1.13, "shift_against_O_pm_per_percent_of_strain": -1.56}, "O": {"coordination": 3.2, "bond_A": 2.109, "bader_charge_e": -1.34, "mean_born_charge_e": -2.65}}, "mean_stress_in_the_plane_GPa": -4.1, "anions'_mean_polar_shift_A": 0.244, "effective_polar_frequency_per_cm": 297, "ions'_part_of_the_permittivity_33": {"linear": 26.0, "between fields of ±1 MV/cm": 26.1}, "with_the_ions_clamped": {"e33_C_per_m2": 0.6, "C33_GPa": 445}, "ions'_part_of_e33_C_per_m2": {"linear": -2.85, "between strains of ±0.5%": -2.86}}}, "tetragonal (P4₂/nmc)": {"orientation": "It has its fourfold axis at about 55° to the film's normal.", "mean_static_permittivity": {"r²SCAN+rVV10": 46.5, "r²SCAN": 66.2, "PBEsol": 49.7, "LDA": 34.0}, "static_permittivity_normal_to_the_film": {"r²SCAN+rVV10": 58.4, "r²SCAN": 92.7, "PBEsol": 62.6, "LDA": 37.9}, "static_permittivity's_principal_values": {"r²SCAN+rVV10": [18.8, 42.1, 78.8], "r²SCAN": [18.7, 46.0, 134.0], "PBEsol": [20.1, 45.2, 83.9], "LDA": [22.2, 34.2, 45.7]}, "mean_optical_permittivity": {"r²SCAN+rVV10": 5.02, "r²SCAN": 4.99, "PBEsol": 5.49, "LDA": 5.52}, "gap_eV": {"r²SCAN+rVV10": 4.69, "r²SCAN": 4.71, "PBEsol": 4.13, "LDA": 4.11, "HSE06": 5.84}, "lattice_constants_A": {"r²SCAN+rVV10": [5.235, 5.059, 5.064], "r²SCAN": [5.264, 5.073, 5.076], "PBEsol": [5.214, 5.049, 5.053], "LDA": [5.114, 5.003, 5.024]}, "share_of_Hf_and_Zr_with_eight_bonds_of_those_that_vacancies_allow": {"r²SCAN+rVV10": 0.87, "r²SCAN": 0.8, "PBEsol": 0.87, "LDA": 1.0}, "what_explains_them_in_r²SCAN+rVV10": {"angles_deg": [88.7, 89.6, 89.3], "volume_per_cation_site_A3": 33.52, "density_g_per_cm3": 6.046, "by_element": {"Ge": {"coordination": 4.0, "bond_A": 1.792, "bader_charge_e": 2.5, "mean_born_charge_e": 3.94, "shift_against_O_pm_per_MV_per_cm": 1.67}, "Zr": {"coordination": 6.5, "bond_A": 2.14, "bader_charge_e": 2.7, "mean_born_charge_e": 5.41, "shift_against_O_pm_per_MV_per_cm": 2.21}, "O": {"coordination": 3.0, "bond_A": 2.101, "bader_charge_e": -1.34, "mean_born_charge_e": -2.66}}, "mean_stress_in_the_plane_GPa": -0.6, "anions'_mean_tetragonal_shift_along_a_b_c_A": [0.3, 0.0, 0.07], "effective_polar_frequency_per_cm": 211, "ions'_part_of_the_permittivity_33": {"linear": 52.9, "between fields of ±1 MV/cm": 52.8}}}, "monoclinic (P2₁/c)": {"orientation": "It has its long axis (when stress-free) at about 55° to the film's normal, its twofold axis at about 55° to the film's normal and the normal within its acute angle.", "mean_static_permittivity": {"r²SCAN+rVV10": 24.1, "r²SCAN": 24.1, "PBEsol": 24.5, "LDA": 23.9}, "static_permittivity_normal_to_the_film": {"r²SCAN+rVV10": 21.6, "r²SCAN": 21.4, "PBEsol": 22.9, "LDA": 23.0}, "static_permittivity's_principal_values": {"r²SCAN+rVV10": [16.9, 23.4, 32.1], "r²SCAN": [17.1, 23.6, 31.7], "PBEsol": [17.8, 24.2, 31.4], "LDA": [17.4, 23.6, 30.7]}, "mean_optical_permittivity": {"r²SCAN+rVV10": 4.84, "r²SCAN": 4.82, "PBEsol": 5.27, "LDA": 5.27}, "gap_eV": {"r²SCAN+rVV10": 4.47, "r²SCAN": 4.43, "PBEsol": 3.8, "LDA": 3.86, "HSE06": 5.6}, "lattice_constants_A": {"r²SCAN+rVV10": [5.064, 5.162, 5.377], "r²SCAN": [5.079, 5.176, 5.401], "PBEsol": [5.056, 5.156, 5.37], "LDA": [5.015, 5.116, 5.311]}, "what_explains_them_in_r²SCAN+rVV10": {"angles_deg": [84.4, 88.0, 90.1], "volume_per_cation_site_A3": 34.95, "density_g_per_cm3": 5.8, "by_element": {"Ge": {"coordination": 5.3, "bond_A": 1.902, "bader_charge_e": 2.52, "mean_born_charge_e": 4.41, "shift_against_O_pm_per_MV_per_cm": 0.6}, "Zr": {"coordination": 6.2, "bond_A": 2.123, "bader_charge_e": 2.69, "mean_born_charge_e": 5.32, "shift_against_O_pm_per_MV_per_cm": 0.51}, "O": {"coordination": 3.1, "bond_A": 2.105, "bader_charge_e": -1.34, "mean_born_charge_e": -2.63}}, "mean_stress_in_the_plane_GPa": 1.0, "effective_polar_frequency_per_cm": 305, "ions'_part_of_the_permittivity_33": {"linear": 12.8, "between fields of ±1 MV/cm": 12.9}}}}, "changes": {"from": "ZrO2 with Ge on 6.25% of the cation sites, as a (111) film at 0% biaxial strain", "the polar phase's static permittivity normal to the film": {"r²SCAN+rVV10": 0.3, "r²SCAN": 0.0, "PBEsol": 0.8, "LDA": 0.4, "methods_agree_on_the_sign": "too close to tell"}, "the polar phase's e33, in C/m²": {"r²SCAN+rVV10": -0.26, "r²SCAN": -0.17, "PBEsol": -0.27, "LDA": -0.32, "methods_agree_on_the_sign": "yes"}, "the polar phase's d33 with its plane clamped, in pm/V": {"r²SCAN+rVV10": -2.63, "r²SCAN": -2.55, "PBEsol": -2.69, "LDA": -1.56, "methods_agree_on_the_sign": "yes"}, "the tetragonal phase's static permittivity normal to the film, with its fourfold axis at about 55° to the film's normal": {"r²SCAN+rVV10": 18.1, "r²SCAN": 48.4, "PBEsol": 21.0, "LDA": 3.3, "methods_agree_on_the_sign": "yes"}, "the monoclinic phase's static permittivity normal to the film, with its long axis (when stress-free) at about 55° to the film's normal, its twofold axis at about 55° to the film's normal and the normal within its acute angle": {"r²SCAN+rVV10": -3.0, "r²SCAN": -2.0, "PBEsol": -1.8, "LDA": -0.8, "methods_agree_on_the_sign": "yes", "note": "In at least one method the other case's monoclinic cell is far from its pure phase."}}, "r²SCAN+rVV10_structure_of_the_polar_phase": {"cell_A": [[10.566, 0.049, 0.058], [0.08, 10.033, 0.058], [0.08, 0.049, 10.094]], "fractional_positions": {"Ge": "0.9723 0.0075 0.9922; 0.7805 0.5008 0.7336", "Zr": "0.9840 0.9923 0.5010; 0.0114 0.7655 0.7593; 0.0203 0.7620 0.2482; 0.9806 0.4931 0.9975; 0.9927 0.4986 0.4965; 0.0114 0.2572 0.7466; 0.0149 0.2535 0.2495; 0.7598 0.9885 0.7510; 0.7683 0.9947 0.2420; 0.7321 0.7433 0.9879; 0.7358 0.7606 0.4968; 0.7679 0.4888 0.2545; 0.7298 0.2624 0.9981; 0.7389 0.2636 0.5080; 0.4925 0.9913 0.9990; 0.4872 0.9925 0.5021; 0.5102 0.7486 0.7467; 0.5199 0.7554 0.2509; 0.4797 0.4870 0.0054; 0.4846 0.4949 0.5023; 0.5114 0.2581 0.7536; 0.5200 0.2580 0.2584; 0.2633 0.9918 0.7562; 0.2713 0.9891 0.2516; 0.2367 0.7559 0.0028; 0.2330 0.7609 0.5052; 0.2588 0.4919 0.7515; 0.2631 0.4867 0.2523; 0.2314 0.2496 0.9996; 0.2365 0.2559 0.5001", "O": "0.8574 0.8565 0.8735; 0.8836 0.8559 0.6224; 0.8651 0.8555 0.3678; 0.9167 0.8818 0.1167; 0.9234 0.5939 0.8169; 0.8158 0.5916 0.5755; 0.9325 0.5925 0.3234; 0.8204 0.5951 0.0807; 0.8405 0.3740 0.8632; 0.8904 0.3668 0.6237; 0.8693 0.3541 0.3747; 0.8857 0.3526 0.1185; 0.9301 0.0933 0.8335; 0.8226 0.0985 0.5847; 0.9322 0.0909 0.3260; 0.8215 0.0930 0.0642; 0.6091 0.8768 0.8689; 0.6354 0.8948 0.6219; 0.6165 0.8952 0.3707; 0.6519 0.8815 0.1188; 0.6812 0.6309 0.8137; 0.5653 0.6633 0.5654; 0.6840 0.6555 0.3241; 0.5665 0.6531 0.0692; 0.5912 0.3705 0.8924; 0.6499 0.4009 0.6470; 0.6187 0.3938 0.3860; 0.6357 0.3933 0.1332; 0.6746 0.1466 0.8312; 0.5700 0.1641 0.5725; 0.6888 0.1593 0.3278; 0.5743 0.1481 0.0874; 0.3604 0.8552 0.8761; 0.3841 0.8564 0.6273; 0.3682 0.8528 0.3776; 0.4017 0.8585 0.1247; 0.4251 0.5890 0.8256; 0.3185 0.5942 0.5770; 0.4331 0.5871 0.3205; 0.3137 0.5882 0.0779; 0.3510 0.3569 0.8767; 0.3874 0.3590 0.6273; 0.3670 0.3564 0.3791; 0.3852 0.3483 0.1287; 0.4299 0.0902 0.8247; 0.3189 0.0904 0.5759; 0.4341 0.0920 0.3273; 0.3209 0.0867 0.0703; 0.0991 0.9039 0.8982; 0.1324 0.8956 0.6362; 0.1164 0.8939 0.3826; 0.1616 0.8691 0.1444; 0.1753 0.6626 0.8250; 0.0664 0.6612 0.5795; 0.1797 0.6506 0.3345; 0.0660 0.6519 0.0733; 0.1023 0.3905 0.8713; 0.1383 0.3927 0.6223; 0.1153 0.3886 0.3728; 0.1338 0.3839 0.1223; 0.1803 0.1613 0.8177; 0.0669 0.1588 0.5714; 0.1840 0.1573 0.3206; 0.0656 0.1361 0.0700"}}, "notes_on_the_results": {"doubts": ["The methods disagree widely on the tetragonal phase's mean static permittivity: from 34.0 to 66.2.", "In every method the monoclinic cell lies 30 to 40% of the way from the pure phase to the polar phase or the tetragonal phase, so its permittivity can be far from an undistorted one's."]}, "run_times": ["one phase's search with PET-MAD, and its r²SCAN+rVV10 relaxations in our DFT code, 3 runs (96 atoms): 198 to 278 s each on 4 vCPUs (AMD EPYC).", "one phase's search with PET-MAD, and its r²SCAN+rVV10 relaxations in our DFT code, 3 runs (96 atoms): 180 to 266 s each on 8 vCPUs (AMD EPYC).", "one phase's r²SCAN+rVV10 relaxations in our DFT code as a clamped film, with starts and steps from PET-MAD, 3 runs (96 atoms): 309 to 477 s each on 8 vCPUs (AMD EPYC).", "r²SCAN+rVV10 relaxations and responses to fields and strains, for 3 phases, in our DFT code (96 atoms): 2,961 s on 16 vCPUs (AMD EPYC).", "the phases relaxed again in r²SCAN, in our DFT code, with steps from PET-MAD (96 atoms): 260 s on 8 vCPUs (AMD EPYC).", "r²SCAN relaxations and responses to fields and strains, for 3 phases, in our DFT code (96 atoms): 1,145 s on 16 vCPUs (AMD EPYC).", "the phases relaxed again in PBEsol, in our DFT code, with steps from PET-MAD (96 atoms): 280 s on 8 vCPUs (AMD EPYC).", "PBEsol relaxations and responses to fields and strains, for 3 phases, in our DFT code (96 atoms): 2,531 s on 16 vCPUs (Intel Xeon).", "the phases relaxed again in LDA, in our DFT code, with steps from PET-MAD (96 atoms): 150 s on 8 vCPUs (AMD EPYC).", "LDA relaxations and responses to fields and strains, for 3 phases, in our DFT code (96 atoms): 1,033 s on 16 vCPUs (AMD EPYC).", "HSE06 single points in our DFT code, with a search for lower electronic states (96 atoms): 24 s on one H200."]}